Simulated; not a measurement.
{"formula": "Y8PtZn2", "space_group": "C2/m", "property": "orbital make-up of the electronic states", "method": {"name": "r²SCAN, with Löwdin's projections of the states", "program": "our DFT code", "known_error": "In our tests on 61 crystals, our DFT code and VASP agreed within 0.05 eV on a centre and 1 point on a share nine times in ten, but another choice of orbitals often changes a share by 10 to 60% of itself, and typically moves a centre by 0.1 eV, or by 0.3 for an early metal's d and 0.7 for a metal's p."}, "notes": ["Our DFT code projects the states on free atoms' orbitals, made orthogonal by Löwdin's method, and our own script averages over energy, so counts and shares are approximate.", "A shell's centre is the mean energy of the middle 80% of its filled states, over all its element's atoms, and its marks are the means around their 10% and 90% points. Its count includes its share of the bonds, so a formally empty shell has one too.", "In our tests against measurement (in arXiv:1505.05245 and arXiv:2007.11150), r²SCAN put the d states of Zn and Cd 1.6 to 3.2 eV too high.", "Energies are from the Fermi level, and states are counted down to −12 eV, or −17 for Y 4d and Zn 3d. A shell may have gaps between its marks, so its centre is a mean and needn't be a level. Weight in a distant band can pull a mark far out, and the centre too.", "Densities of states are of both spins, and are converged to about 5%, except beside narrow peaks and in dips. Those at the Fermi level are averaged over about 0.1 eV, so beside a steep edge they take in its tail.", "The rest of the states lies in shells that aren't named, such as most elements' outer s, or in no orbital, as between the atoms. Most metals' empty p shells aren't projected on, so their neighbours' counts and shares take in part of that weight.", "The d shell of Y is wide enough to take in part of the neighbours' states, so its weight in the filled states and at the Fermi level can be too high.", "These states are calculated without spin–orbit coupling, which would split Pt 5d."], "caution": "The crystal's structure or ground state is in some doubt; see the notes after the results.", "values": {"filled_shells": {"Y 4d": {"electrons_per_atom": 2.2, "centre_eV": -1.44, "lower_mark_eV": -4.0, "upper_mark_eV": -0.3}, "Pt 5d": {"electrons_per_atom": 8.9, "centre_eV": -3.8, "lower_mark_eV": -3.9, "upper_mark_eV": -3.4}, "Zn 3d": {"electrons_per_atom": 9.9, "centre_eV": -7.27, "lower_mark_eV": -7.3, "upper_mark_eV": -7.2}}, "states_at_the_fermi_level_per_eV_per_atom": 0.74, "mean_states_per_eV_per_atom_in_ranges_from_the_fermi_level": {"−1.5 to 0 eV": 0.84, "−0.3 to 0 eV": 0.67, "0 to 0.3 eV": 0.93, "0 to 1.5 eV": 1.2}, "shares_at_the_fermi_level_percent": {"Y 4d": 80, "Pt 5d": 4, "the rest": 16}, "states_at_the_fermi_level_per_eV_per_atom_of_its_element": {"Y 4d": 0.81, "Pt 5d": 0.3, "Zn 3d": 0.018}}, "structure": {"cell": {"a": 17.752, "b": 5.105, "c": 6.731, "beta": 103.07}, "sites": [["Y", "4i", 0.0885, 0, 0.4393], ["Y", "4i", 0.1605, 0, 0.9694], ["Y", "4i", 0.2958, 0, 0.6708], ["Y", "4i", 0.4704, 0, 0.2177], ["Pt", "2a", 0, 0, 0], ["Zn", "4i", 0.309, 0, 0.2601]], "relaxed_in": "r²SCAN", "starting_structure": "a calculated one from the Alexandria database"}, "ground_state": {"method": "r²SCAN", "program": "our DFT code", "energy_above_hull_meV_per_atom": 67, "magnetic_order": "ferromagnetic"}, "notes_on_the_results": {"notes": ["Within 1.5 eV of the Fermi level the density of states, per eV and atom and averaged over about 0.1 eV, is highest (1.50) at +1.30 eV. Within 1.5 eV of the Fermi level it is lowest (0.57) at the lower end of that range.", "The remaining notes are on the crystal's structure and ground state.", "DFT often gives a metal weak moments that the real one lacks, so this one's may not be real."]}, "run_times": {"this_property": ["Our DFT code, r²SCAN single point with density of states, 2 runs (11 atoms, 294 k-points, 1,960-point k-mesh for the density of states, spin-polarised): 2.7 to 3.3 min each on 16 vCPUs (AMD EPYC)."]}}